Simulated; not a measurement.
{"formula": "C3H7O8Yb", "space_group": "P-1", "property": "refractive index and optical absorption", "method": {"name": "r²SCAN+rVV10 by independent particles, moved to HSE06's gap, without excitons, local fields, phonons or spin–orbit coupling", "program": "dft", "known_error": "We have no test on compounds of ytterbium, and in our tests on 54 other crystals with direct gaps over 1.2 eV, it missed the refractive index measured below the gap by 3% on average."}, "notes": ["Spin–orbit coupling, which is left out, splits a partly filled f shell, and may change the gap and this spectrum markedly.", "The onsets share the error of HSE06's gap. We have no test on such magnets, and in our tests on 44 magnetic insulators of 3d metals HSE06 missed the measured gap by 0.7 eV on average.", "Coordinates of k are in the reciprocal axes of the conventional cell.", "The remaining notes are on the crystal's structure and ground state.", "r²SCAN binds trivalent Yb too weakly, by about 0.6 eV for each Yb atom beyond its usual error, and divalent YbCl₂ by 0.4, in our tests against measurement. It also puts Yb's filled 4f levels too high, which narrows the gap of a compound of divalent Yb or closes it.", "Beside the open 4f shell of trivalent Ce, Eu or Yb, the gap in r²SCAN+rVV10 usually opens at the 4f levels, and was 4 to 8 times too narrow in our tests on five oxides.", "With spin–orbit coupling a gap in r²SCAN+rVV10 is usually too narrow, so it needn't be nearer the real one than the gap without.", "r²SCAN+rVV10 can choose the wrong magnetic order, or give one to a crystal that really has none."], "caution": "Some of these results are doubtful; see the notes after them.", "values": {"refractive_index_at_long_wavelengths": 1.53, "electronic_permittivity": 2.35, "refractive_index_at_589_nm": 1.54, "refractive_index_at_589_nm_by_polarisation": {"nearly perpendicular to the ac plane": 1.48, "at 5° from c": 1.48, "at 5° from a": 1.66}, "birefringence_at_long_wavelengths": 0.175, "birefringence_at_589_nm": 0.183, "abbe_number": 78, "onset_of_direct_absorption_at_1_per_μm_eV": 4.8, "onset_above_band_gap_eV": 0.02, "onset_of_direct_absorption_at_10_per_μm_eV": 9.47, "direct_absorption_at_589_nm_per_μm": 0, "efficiency_of_an_ideal_solar_cell_0.5_μm_thick_by_direct_absorption_percent": 0.0}, "structure": {"cell": {"a": 6.468, "b": 6.404, "c": 9.266, "alpha": 72.61, "beta": 87.35, "gamma": 81.76}, "sites": [["Yb", "2i", 0.2453, 0.2473, 0.25], ["H", "2i", 0.0934, 0.7002, 0.0748], ["H", "2i", 0.0975, 0.203, 0.5521], ["H", "2i", 0.236, 0.8687, 0.7892], ["H", "2i", 0.3012, 0.6179, 0.4358], ["H", "2i", 0.3043, 0.2176, 0.8398], ["H", "2i", 0.3432, 0.6755, 0.0757], ["H", "2i", 0.3438, 0.208, 0.5619], ["C", "2i", 0.2582, 0.7279, 0.7419], ["C", "2i", 0.2834, 0.7951, 0.3765], ["C", "2i", 0.2941, 0.214, 0.9589], ["O", "2i", 0.0997, 0.6415, 0.7299], ["O", "2i", 0.1043, 0.9067, 0.3584], ["O", "2i", 0.1232, 0.1901, 0.0301], ["O", "2i", 0.2197, 0.612, 0.1289], ["O", "2i", 0.2233, 0.2501, 0.4927], ["O", "2i", 0.4395, 0.6642, 0.7038], ["O", "2i", 0.4428, 0.89, 0.3282], ["O", "2i", 0.4523, 0.2367, 0.0242]], "relaxed_in": "r²SCAN+rVV10", "starting_structure": "a calculated one from the Materials Project"}, "ground_state": {"method": "r²SCAN+rVV10", "program": "dft", "energy_above_hull_meV_per_atom": 82, "magnetic_order": "ferromagnetic", "kind_of_order_is_decided_in_this_method": false}, "notes_on_the_results": {"notes": ["The shift to HSE06's gap, of 3.76 eV, is probably set by d or f levels. It would then be false for the other transitions, and this spectrum far from the real one.", "Every transition is moved up by 3.76 eV, which makes the least direct gap 4.80 eV, as in HSE06. That is also its band gap, to within 0.02 eV.", "The transition across r²SCAN+rVV10's least direct gap, at a point near k = (−0.08, 0.3, 0.14), is forbidden or nearly so: its Kane energy 2|p|²/m is under 0.01 eV. No transition at that point up to 3.0 eV higher has a mean Kane energy of 1 eV.", "The polarisations' onsets lie close together: their spread, from where one reaches 1 per μm to where all do, is 0.03 eV.", "Up to 12 eV, the mean ε₂, smoothed, has peaks of 0.46 at 5.4 eV and 3.2 at 10.6 eV.", "The mean indices, the absorption, its onsets and the efficiency are from n and k averaged over the three principal polarisations, whose permittivities are the eigenvalues of the complex tensor. The electronic permittivity is the mean of those eigenvalues in the static limit, and so needn't be the mean index squared.", "The shift exceeds the gap that it corrects, so the strength of the absorption near the edge is uncertain. Where that absorption is strong, the index is uncertain too, even at long wavelengths. In a magnet one shift for all transitions is crude, and those within an ion's own shell, which colour many such crystals, are missing. Local fields would lower the index and the absorption most for light polarised perpendicular to its chains. r²SCAN+rVV10 misplaces the f levels of Yb, so the transitions from or to them are unreliable.", "The remaining notes are on the crystal's structure and ground state.", "The magnetic order is undecided, since the lowest states are too close to rank with confidence."]}, "run_times": {"this_property": ["HSE06 single point with band energies (38 atoms, 24 k-points, bands at 6 k-points, spin-polarised): 41 min on 16 vCPUs (AMD EPYC).", "r²SCAN+rVV10 single point with independent-particle optics, 2 runs (38 atoms, 144 k-points, spin-polarised): 4.1 min (1 k-point for the optics, 56 empty bands) and 14 min (100 empty bands) on 16 vCPUs (AMD EPYC).", "Together these used 16 vCPU-hours."]}}